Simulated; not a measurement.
{"reaction": "GaMe2(CH2SiMe3) → GaMe2 + CH2SiMe3", "what": "Loss of CH2SiMe3 from dimethyl(trimethylsilylmethyl)gallium as a radical, in the gas", "ligands": {"Me": "methyl", "CH2SiMe3": "trimethylsilylmethyl"}, "about": "Each species is calculated as one uncharged molecule in vacuum, in its lowest form found, whatever its form in a real solid, liquid or vapour. Molecules are chosen to fill series, and some have never been made.", "series": ["Loss of CH2SiMe3 from MMe2(CH2SiMe3) as a radical, in the gas", "Loss of X from GaMe2X as a radical, in the gas"], "method": {"program": "The DFT code, in Gaussian basis sets, with all electrons and scalar relativity (X2C).", "structures": "Shapes, conformers and spins were searched with the learned potential OrbMol-v2. The lowest few of each spin were then relaxed in PBE0-D3(BJ), which also gave the harmonic vibrations. That used x2c-TZVPPall on C and H, and the energies' basis on other atoms.", "energies": "Single points on those structures, each with a search for lower electronic states, in x2c-TZVPPall (quadruple zeta from K on) with added diffuse functions, and with no counterpoise correction. Open shells are unrestricted, and so is a singlet where that lowers it. Each species has the spin that is lowest in ωB97M-V, which is the main method. ωB97M(2) is a double hybrid.", "CCSD(T)": "On restricted Hartree–Fock orbitals, in x2c-TZVPPall, plus MP2's change on going to x2c-QZVPPall with added diffuse functions. Hf to Hg instead have cc-pwCVTZ-PP and cc-pwCVQZ-PP, with core potentials. The valence is correlated, with any shells just under it, and the rest is frozen. It isn't extrapolated to a complete basis.", "thermal_terms": "An ideal gas at 1 bar, of rigid rotors with PBE0-D3(BJ)'s unscaled harmonic vibrations. The entropy of modes under about 100 cm⁻¹ is damped by Grimme's formula. Only one conformer counts, so entropies and free energies of floppy molecules are rough. All the methods share these terms, and the spin–orbit shift.", "charges_and_bond_orders": "Intrinsic charges and spin populations come from the DFT code's own form of intrinsic atomic orbitals, and bond orders are Wiberg–Mayer indices in similar orbitals.", "spin_orbit_coupling": "Only degenerate radicals' first-order lowering is counted, from their PBE0 orbitals, or for a free atom from the DFT code's built-in PBE atom."}, "check_against_measurements": "This reaction counts as unchecked, as the check had too few cases like it. On 36 measured main-group bond enthalpies (nearly all to H, halogens or alkyls, and none of them to Ga or In), ωB97M-V is off by a mean of 10 kJ/mol (3.1%), and passes the marks that were set beforehand.", "check_of_the_search": "Of 139 random reactions that were searched again, with 2.5 times the effort and other random starts, 0 of 263 species and 2 of 32 saddles came out over 4 kJ/mol lower. The largest fall in a barrier was 41 kJ/mol (13%). The reaction enthalpies moved by a mean of 0.1 kJ/mol (0.04%). That leaves out 1 whose repeat hadn't ended.", "products_less_reactants": {"enthalpy_at_298_K_kJ_per_mol": {"ωB97M-V": 322.8, "PBE0-D3(BJ)": 313.1, "r²SCAN-D4": 298.9, "ωB97M(2)": 328.5, "CCSD(T)": 327.9}, "agreement": "The 5 values agree on its sign. They span 30 kJ/mol, or 9% of ωB97M-V's.", "its_parts_kJ_per_mol": {"ωB97M-V electronic energy": 334.6, "spin–orbit shift": 0.0, "PBE0-D3(BJ) zero-point energy": -13.7, "heating to 298 K": 2.0}, "PBE0-D3(BJ)_entropy_at_298_K_J_per_mol_K": 188, "ωB97M-V_Gibbs_energy_at_1_bar_kJ_per_mol": {"298 K": 267, "500 K": 227, "700 K": 187}, "D3(BJ)_dispersion's_part_of_PBE0's_value_kJ_per_mol": 14.5}, "the_broken_bond_in_PBE0-D3(BJ)": {"ligand": "CH2SiMe3", "distances_Å": {"Ga–C": 1.959}, "bond_order": 0.87, "relaxed_force_constant_N_per_m": 221, "ligand's_intrinsic_charge_e": -0.29, "ligand's_Bader_charge_e": -0.44, "electronic_energy_to_part_the_unrelaxed_fragments_kJ_per_mol": 364, "their_relaxation_afterwards_kJ_per_mol": {"the rest": -1, "the ligand": -39}}, "ceilings_on_the_rate": {"method": "A rough ceiling, as no path was searched: the equilibrium constant, times the rate at which the two products would rejoin if every collision of hard spheres 5 Å across did so, and at most kT/h. A barrier to rejoining, a change of spin or the need to line up makes the real rate lower, perhaps by powers of ten. It's the forward rate alone, in the high-pressure limit, so a small molecule at a reactor's pressure can be far slower, and a surface far faster. The rates aren't checked against measurements, and an error of 10 kJ/mol changes one 8-fold at 300 °C. The methods share their entropies, whose error can be tenfold too, and isn't in the spread.", "200 °C": {"log10_of_the_rate_per_s": {"ωB97M-V": -15.9, "PBE0-D3(BJ)": -14.8, "r²SCAN-D4": -13.2, "ωB97M(2)": -16.5, "CCSD(T)": -16.4}, "spread_across_methods_in_powers_of_ten": 3.3, "in_ωB97M-V": {"set_by": "the products' parting", "ΔH_kJ_per_mol": 322, "log10_of_the_prefactor_of_exp(−ΔH/RT)_per_s": 19.7}}, "300 °C": {"log10_of_the_rate_per_s": {"ωB97M-V": -9.6, "PBE0-D3(BJ)": -8.7, "r²SCAN-D4": -7.5, "ωB97M(2)": -10.1, "CCSD(T)": -10.1}, "spread_across_methods_in_powers_of_ten": 2.7, "in_ωB97M-V": {"set_by": "the products' parting", "ΔH_kJ_per_mol": 321, "log10_of_the_prefactor_of_exp(−ΔH/RT)_per_s": 19.6}}, "400 °C": {"log10_of_the_rate_per_s": {"ωB97M-V": -5.2, "PBE0-D3(BJ)": -4.5, "r²SCAN-D4": -3.4, "ωB97M(2)": -5.7, "CCSD(T)": -5.6}, "spread_across_methods_in_powers_of_ten": 2.3, "in_ωB97M-V": {"set_by": "the products' parting", "ΔH_kJ_per_mol": 320, "log10_of_the_prefactor_of_exp(−ΔH/RT)_per_s": 19.6}}}, "species": [{"species": "GaMe2(CH2SiMe3)", "name": "dimethyl(trimethylsilylmethyl)gallium", "formula": "C6H17GaSi", "spin": "singlet", "starts_relaxed": {"by the learned potential": 32, "by DFT, until clearly higher": 3}, "in_PBE0-D3(BJ)": {"bonds_to_the_centre": [{"ligand": "Me", "count": 2, "distances_Å": {"Ga–C": 1.964}, "bond_order": 0.88, "relaxed_force_constant_N_per_m": 227, "ligand's_intrinsic_charge_e": -0.31}, {"ligand": "CH2SiMe3", "count": 1, "distances_Å": {"Ga–C": 1.959}, "bond_order": 0.87, "relaxed_force_constant_N_per_m": 221, "ligand's_intrinsic_charge_e": -0.29}], "angles_degrees": {"C–Ga–C": [120]}, "centre's_charge_e": {"intrinsic": 0.92, "Bader": 1.32}, "dipole_moment_D": 0.26, "highest_filled_level_eV": -7.14, "orbital_gap_eV": 6.62, "zero_point_energy_kJ_per_mol": 546.9, "entropy_at_298_K_J_per_mol_K": 523, "strongest_harmonic_infrared_bands_[cm⁻¹,km/mol]": [[780, 136], [846, 139], [871, 145], [962, 157], [1272, 79]], "atoms_Å": "Ga 0.000 0.000 0.000; C -0.459 1.903 -0.149; H -0.603 2.172 -1.199; H -1.402 2.112 0.362; H 0.310 2.552 0.270; C -1.191 -1.348 -0.788; H -0.832 -2.364 -0.627; H -2.199 -1.265 -0.375; H -1.278 -1.181 -1.866; C 3.254 1.032 -1.249; Si 3.073 -0.633 -0.398; C 2.669 -1.939 -1.686; C 4.699 -1.073 0.428; C 1.681 -0.542 0.848; H 2.351 1.307 -1.801; H 4.084 1.022 -1.960; H 3.447 1.825 -0.522; H 2.544 -2.920 -1.222; H 3.468 -2.021 -2.427; H 1.744 -1.708 -2.220; H 4.972 -0.326 1.177; H 4.634 -2.040 0.931; H 5.511 -1.127 -0.302; H 1.563 -1.523 1.317; H 1.950 0.182 1.624"}}, {"species": "GaMe2", "name": "dimethylgallium", "formula": "C2H6Ga", "spin": "doublet", "⟨S²⟩_in_ωB97M-V": 0.752, "starts_relaxed": {"by the learned potential": 16, "by DFT, until clearly higher": 1}, "in_PBE0-D3(BJ)": {"bonds_to_the_centre": [{"ligand": "Me", "count": 2, "distances_Å": {"Ga–C": 1.987}, "bond_order": 0.91, "relaxed_force_constant_N_per_m": 194, "ligand's_intrinsic_charge_e": -0.29}], "angles_degrees": {"C–Ga–C": [119]}, "centre's_charge_e": {"intrinsic": 0.59, "Bader": 0.81}, "centre's_intrinsic_spin_population": 0.76, "dipole_moment_D": 0.6, "highest_filled_level_eV": -4.92, "orbital_gap_eV": 3.0, "zero_point_energy_kJ_per_mol": 183.1, "entropy_at_298_K_J_per_mol_K": 323, "strongest_harmonic_infrared_bands_[cm⁻¹,km/mol]": [[501, 15], [542, 47], [774, 46], [3034, 21], [3117, 23]], "atoms_Å": "Ga 0.000 0.000 0.000; C -1.288 1.513 0.033; H -2.284 1.221 0.361; H -0.901 2.288 0.702; H -1.352 1.936 -0.973; C 1.880 0.365 -0.533; H 2.501 -0.528 -0.547; H 2.306 1.087 0.170; H 1.880 0.819 -1.527"}}, {"species": "CH2SiMe3", "name": "trimethylsilylmethyl radical", "formula": "C4H11Si", "smiles": "[CH2][Si](C)(C)C", "spin": "doublet", "⟨S²⟩_in_ωB97M-V": 0.753}], "run_times": ["search over shapes, conformers and spins, with the learned potential OrbMol-v2, 3 runs (9 to 25 atoms): 24 to 166 s each on 4 vCPUs (AMD EPYC).", "PBE0-D3(BJ) relaxations and vibrations, in the DFT code (25 atoms): 378 s on 8 vCPUs (AMD EPYC).", "single points in four functionals, with PBE0's charges and bond orders, in the DFT code (25 atoms): 160 s on 8 vCPUs (AMD EPYC).", "PBE0-D3(BJ) relaxations and vibrations, in the DFT code, 2 runs (9 to 16 atoms): 87 to 125 s each on 4 vCPUs (AMD EPYC).", "single points in four functionals, with PBE0's charges and bond orders, in the DFT code, 2 runs (9 to 16 atoms): 61 to 114 s each on 4 vCPUs (AMD EPYC).", "CCSD(T) in a triple-zeta basis, and MP2 in a quadruple-zeta one, in the DFT code (25 atoms): 522 s on 32 vCPUs (AMD EPYC).", "CCSD(T) in a triple-zeta basis, and MP2 in a quadruple-zeta one, in the DFT code (9 atoms): 42 s on 8 vCPUs (AMD EPYC).", "CCSD(T) in a triple-zeta basis, and MP2 in a quadruple-zeta one, in the DFT code (16 atoms): 222 s on 16 vCPUs (AMD EPYC).", "PBE0-D3(BJ) single points of the two unrelaxed fragments, in the DFT code (9 atoms): 8 s on 8 vCPUs (AMD EPYC)."]}